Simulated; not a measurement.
{"formula": "PrB6", "space_group": "Pm-3m", "property": "relaxed structure and ground state", "method": {"name": "LDA", "program": "our DFT code", "in_general": "The crystal is relaxed with density functional theory in our DFT code, a plane-wave PAW code, using LDA, the local density approximation, with spin. DFT starts from a learned potential's guess (PET-MAD or PET-OMat) where that lies near the starting structure, and from the starting structure too where the guess goes far. A few collinear magnetic orders are tried wherever a moment survives, and the relaxation keeps the starting symmetry unless such an order lowers it. All this is at 0 K, for perfectly ordered crystals, without zero-point energy, spin–orbit coupling, a Hubbard U or long-range dispersion forces.", "caveats": ["Holding 4f in the core can leave false steps in formation energy against La and Lu, which keep it in the valence. We haven't measured them in LDA. A frozen 4f shell overstates the lanthanides' contraction. In our r²SCAN tests against measured cells, insulators' volumes were typically 2% too large with Pr or Nd and 1 to 2% too small with Dy to Tm, against 0.5% too large with Y, La or Lu.", "Its PAW files were made for PBE, and in tests two programs' LDA formation energies typically differed by 0.01 eV per atom, and by 0.02 in oxides.", "Our PAW files hold the 4f electrons of Pr in the core, as those of a trivalent ion, so its 4f moments and levels are left out unless a method treats that shell by name."]}, "notes": ["Pr is calculated as trivalent, with its 4f electrons held in the core, so their moment and levels are left out. Its PAW file is pslibrary's, regenerated by Quantum ESPRESSO 7.5's atomic code with an added f projector that was set by agreement with VASP.", "Holding 4f in the core can leave false steps in formation energy against La and Lu, which keep it in the valence. We haven't measured them in LDA. A frozen 4f shell overstates the lanthanides' contraction. In our r²SCAN tests against measured cells, insulators' volumes were typically 2% too large with Pr or Nd and 1 to 2% too small with Dy to Tm, against 0.5% too large with Y, La or Lu."], "values": {"volume_Å3_per_atom": 9.77, "density_g_per_cm3": 5.0, "formation_energy_eV_per_atom": -0.484, "band_gap_eV": 0.0, "magnetic_order_without_4f_moments": "none"}, "structure": {"cell": {"a": 4.089}, "sites": [["Pr", "1a", 0, 0, 0], ["B", "6f", 0.2, 0.5, 0.5]], "relaxed_in": "LDA", "starting_structure": "a measured one from the Crystallography Open Database", "before_relaxation": {"space_group": "Pm-3m", "cell": {"a": 4.121}, "sites": [["Pr", "1a", 0, 0, 0], ["B", "6f", 0.207, 0.5, 0.5]]}}, "measured": ["Measured at an unlisted temperature: a = 4.121 Å (Wyckoff, The Structure of Crystals, supplement to the second edition, 1935; COD 5910067). Cells that old were often given in kX units, and so may be 0.2% too short. The relaxed volume is 2.3% smaller. In the measured cell, the relaxed fractional coordinates put every atom within 0.03 Å of its measured place."], "notes_on_the_results": {"notes": ["Relaxed PrB₆: space group Pm-3m, 7 atoms in the primitive cell, 9.77 Å³ per atom, 5.00 g/cm³", "Neighbours: Pr has 24 B at 3.01 Å. B has 5 B (1 at 1.64 and 4 at 1.73 Å) and 4 Pr at 3.01 Å.", "Formation energy: −0.484 eV per atom, from double hcp Pr (space group P6_3/mmc) and α-rhombohedral B (space group R-3m).", "Magnetism: no moments survive from a start with parallel spins. Pr's 4f moment is left out, since its 4f electrons are held in the core.", "Band gap (LDA): none, so it is a metal. The density of states at the Fermi level, averaged over about 0.1 eV, is 0.11 per eV per atom."]}, "run_times": {"this_calculation": ["Our DFT code, LDA single point, 4 runs (7 atoms): from 1 s (128 k-points, spin-polarised) to 2 s (500 k-points, light settings) on 4 vCPUs (AMD EPYC), summing to 7 s.", "Our DFT code, LDA relaxation (7 atoms, 9×9×9 k-mesh, 6 steps): 5 s on 4 vCPUs (AMD EPYC).", "Our DFT code, LDA single point with band energies (7 atoms, 686 k-points, bands at 140 k-points): 3 s on 4 vCPUs (AMD EPYC).", "Together these used 60 vCPU-seconds."]}}